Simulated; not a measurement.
{"material": "amorphous La₅₀Nb₂₄Zr₂₁Hf₅ oxide", "nominal_atomic_percent": {"Hf": 1.74, "La": 17.42, "Nb": 8.36, "O": 65.16, "Zr": 7.32}, "how_its_cells_were_made": "The learned potential PET-MAD-S 1.6 cooled 6 melts of about 101 atoms (starting temperature 3900 to 4400 K) at 85 to 98 K/ps, with its pressure corrected to DFT's, to 45% of their starting temperature, and then to 300 K in a few ps. VASP, in r²SCAN+rVV10 without spin, then relaxed each glass's atoms and volume at 0 K. Springs kept the hot anions from pairing. So fast a quench leaves more disorder than a real glass has, and the composition may really crystallise or unmix.", "cell": "Number 4 of 6. One cell's values scatter about the glass's.", "atoms_in_the_cell": {"Hf": 2, "La": 17, "Nb": 9, "O": 66, "Zr": 7}, "structure": {"method": "A learned potential's quench, last relaxed in r²SCAN+rVV10 by our DFT code.", "cubic_cell_side_angstrom": 11.332, "positions_angstrom": {"Hf": [[3.68, 4.21, 3.55], [8.39, 8.19, 3.48]], "La": [[3.67, 9.86, 6.71], [2.9, 8.17, 2.7], [5.86, 2.01, 5.68], [1.73, 6.44, 5.87], [1.88, 0.05, 0.17], [9.2, 8.03, 7.59], [8.63, 4.26, 4.09], [0.9, 6.9, 9.93], [6.38, 10.7, 9.33], [8.65, 5.48, 10.73], [10.02, 1.63, 10.89], [9.67, 1.34, 6.52], [3.7, 4.4, 8.67], [0.19, 9.51, 4.99], [9.57, 9.23, 0.22], [0.22, 1.55, 3.06], [6.27, 2.74, 1.2]], "Nb": [[5.29, 6.64, 5.62], [7.35, 4.83, 7.21], [6.38, 6.31, 1.91], [0.83, 4.2, 0.7], [3.62, 8.93, 10.12], [1.36, 3.02, 6.38], [10.97, 6.66, 2.3], [7.12, 2.63, 9.27], [0.49, 10.14, 8.32]], "O": [[0.89, 1.59, 5.37], [5.17, 4.64, 2.18], [5.42, 8.96, 11.02], [10.83, 8.91, 9.5], [2.39, 8.96, 0.25], [5.49, 0.53, 1.59], [5.95, 3.19, 7.8], [3.93, 6.2, 4.27], [2.42, 4.1, 5.09], [7.43, 8.04, 1.58], [2.21, 0.05, 2.62], [5.48, 8.53, 5.57], [7.71, 4.96, 1.82], [4.5, 6.93, 1.67], [7.71, 10.65, 0.09], [10.32, 10.41, 7.19], [10.25, 6.93, 0.49], [9.72, 2.3, 4.31], [7.11, 2.33, 3.43], [7.98, 3.2, 6.17], [8.71, 3.97, 8.52], [6.69, 6.75, 7.18], [9.48, 6.41, 3.54], [11.03, 11.05, 0.56], [2.12, 4.68, 10.65], [7.96, 3.15, 10.93], [5.64, 0.0, 7.19], [7.87, 7.78, 9.76], [4.95, 11.16, 4.85], [0.91, 2.29, 0.79], [1.54, 10.62, 6.8], [6.75, 6.85, 3.79], [7.62, 9.73, 7.65], [4.93, 8.7, 8.54], [8.54, 8.85, 5.31], [2.52, 8.76, 4.98], [0.56, 0.28, 9.39], [7.76, 0.5, 5.38], [4.01, 6.31, 6.94], [4.61, 9.67, 2.52], [2.59, 4.18, 1.95], [11.01, 4.63, 2.25], [6.11, 4.83, 5.56], [3.66, 10.76, 9.93], [10.18, 8.59, 2.53], [10.23, 6.23, 9.02], [4.28, 2.32, 3.69], [6.28, 6.21, 11.32], [8.28, 1.25, 8.8], [1.33, 6.32, 1.1], [10.25, 11.19, 3.98], [1.34, 5.28, 8.03], [0.09, 7.92, 6.66], [4.68, 3.92, 10.85], [10.75, 4.08, 10.81], [11.25, 2.76, 7.74], [0.03, 4.53, 5.86], [3.84, 6.73, 10.12], [0.85, 7.22, 3.63], [6.59, 5.15, 9.05], [8.98, 5.64, 6.58], [2.9, 2.68, 7.38], [7.56, 10.18, 3.07], [2.12, 8.8, 8.77], [5.93, 1.6, 10.17], [9.32, 1.57, 1.72]], "Zr": [[6.86, 10.11, 5.9], [4.16, 0.27, 3.12], [6.06, 7.16, 9.41], [6.29, 9.89, 1.37], [8.46, 0.77, 3.36], [10.56, 4.72, 7.72], [3.81, 5.36, 0.47]]}}, "density": {"method": "The volume that VASP's r²SCAN+rVV10 gave after the learned potential's quench.", "known_error": "It was 4% from the measured density (root mean square) in 45 oxide glasses and dense films.", "g_per_cm3": 5.99}, "thermal_conductivity": {"method": "Calculated by the harmonic theory of Allen and Feldman, in r²SCAN+rVV10 without spin, by our plane-wave PAW DFT code. That relaxed the cell's atoms again at its volume, to 0.003 eV/Å, and found its force constants by perturbation theory, at 500 eV and Γ. They were interpolated to 4×4×4 wavevectors, with the long-ranged forces of the Born charges. A mode's diffusivity sums its couplings to the others by the heat flux, and we gave that sum's delta function a Gaussian's standard deviation of 0.97 meV, which is four spacings of the lower half of the modes. The modes have Bose–Einstein statistics, and the structure is frozen at every temperature. Anharmonicity, the long free paths of sound waves, any electrons' heat and a film's interfaces are left out.", "known_error": "It usually reads low, and it failed its check on films. For about 55 bulk oxide glasses at room temperature, it gave a median 0.8 of the measured value, and 0.65 to 1.1 for eight in ten. About a quarter of those were measured as diffusivities, which we multiplied by our own heat capacities. For 19 oxide and nitride films the median was 0.8 too, but that range was 0.5 to 1.6, and it predicted the changes between one laboratory's films no better than assuming none. In–Zn and In–Ga–Zn oxides read 0.45 to 0.75, and no oxide of Hf or Zr could be checked. Other temperatures are nearly unchecked, and the cold values can be much lower still, as Si₃N₄'s was at 100 K.", "at_300_k_w_per_m_k": 0.761, "along_x_y_and_z_at_300_k_w_per_m_k": [0.807, 0.719, 0.758], "by_temperature_w_per_m_k": {"100 K": 0.401, "150 K": 0.541, "200 K": 0.641, "250 K": 0.712, "300 K": 0.761, "400 K": 0.822, "500 K": 0.855, "600 K": 0.874}}, "dielectric_response": {"method": "Perturbation theory in r²SCAN+rVV10 by our DFT code, on a shifted 2×2×2 mesh, with the ions' part from the harmonic modes at Γ. One soft mode can dominate that part in a cell.", "known_error": "These weren't themselves checked against measurements. In 356 oxide cells both constants were a median 2% above those of a method in VASP, whose static constant erred by about 25% against measured oxides. That one was 1.6 to 1.8 times too high for five of nine films with much La or Zr, and only 0.4 to 0.6 of the four highest measured constants, those of Nb₂O₅, SrTa₂O₆, LaLuO₃ and a bismuth borate.", "electronic_dielectric_constant": 4.45, "static_dielectric_constant": 23.2, "mean_born_charges_e": {"Hf": 4.89, "La": 4.27, "Nb": 5.59, "O": -2.53, "Zr": 4.91}}, "run_times": ["r²SCAN+rVV10 relaxation, perturbation theory with a field and Allen–Feldman sums in our DFT code (101 atoms): 622 s on 16 vCPUs (AMD EPYC)."]}